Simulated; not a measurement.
{"property": "core-level binding energies and their shifts (XPS)", "surface": "hydroxylated monoclinic HfO₂(-111), with 2.3 terminal OH and 2.3 bridging OH per nm²", "species": "Hf(MeCp)2Me(OMe) (methoxo(methyl)bis(methylcyclopentadienyl)hafnium), adsorbed whole. Its O is bonded to 1 Hf of the surface; its Hf is bonded to 1 O of the surface.", "structure_from": "r²SCAN+rVV10 in our DFT code relaxed it, after a search with a learned potential. It's a structure in which the adsorbate stays whole, but not the lowest.", "series": ["Core levels after adsorption of compounds of Hf on hydroxylated monoclinic HfO₂(-111), with 2.3 terminal OH and 2.3 bridging OH per nm², changing the ligands", "Core levels after adsorption of Hf(MeCp)2Me(OMe) on hydroxylated crystalline oxides, changing the oxide", "Core levels after adsorption of Hf(MeCp)2Me(OMe) on the metals, nitrides and oxides that meet in selective deposition, changing the surface"], "slab": "The slab was cut from the bulk crystal, with 3 trilayers, of which the lowest is held. Water was split on it, at places that were sought with the learned potential PET-MAD and ranked in r²SCAN+rVV10. Its back has the same ending, which is held too. Here its cell has 32 H, 79 O, 37 Hf and 14 C in all, on 1.31 nm², which makes 0.76 of the added species per nm². A terminal OH can lean over to bridge two Hf at almost no change of energy, so an adsorbate can move it. On the like face of ZrO₂ every OH is bridging.", "definition": "A binding energy is the energy that takes one electron out of that atom's core shell, with the other electrons relaxed and the nuclei held, as in the main line of an X-ray photoelectron spectrum (XPS). It counts from the clean face's vacuum level, with the substrate's own lines held where they are on the clean face, as spectra are aligned in practice. A measured spectrum counts from the sample's Fermi level, and so lies several eV lower, so it's the distances between the lines here, the substrate's included, that compare with one. A shift is this line less the other, so that a positive one is a higher binding energy. Its initial-state part is the change in the depth of the shell's Kohn–Sham level without a hole, and its final-state part is the rest, which is negative where the hole is better screened. Satellites, multiplets and vibrations are left out.", "method": "Plane-wave PAW DFT in VASP 6.6.1, in r²SCAN, HSE06 and PBEsol, all on that one structure, with a cutoff of 450 eV, real-space projectors, Gaussian smearing of 0.05 eV, the Γ point, and the Coulomb kernel cut off across the vacuum. The PAW files are H, O, Hf_sv_GW and C. Each energy is the difference of two self-consistent total energies, with and without the hole (ΔSCF). The hole is spherical and has no spin, and the rest of the core is frozen. The runs have no spin. The electron leaves the slab. Our own classical correction turns the thin slab, with a hole in every cell, into a thick solid with one hole. It treats the hole as a charge in a layered dielectric (after Komsa and Pasquarello, Phys. Rev. Lett. 110, 095505, 2013), whose permittivity is the slab's own answer to a field in r²SCAN. With a hole the bands' fillings are held, with few or no empty bands, so VASP's warnings of too few bands and of their order are expected. The energy is minimised until a step gains under 3 meV, or for at most 16 steps (twice, if those still gain over 30), in PBEsol from the ground state's orbitals, and then in each other functional from the last one's. That aims at the state which grows out of the ground state, though where the hole pulls an empty level down, electrons can drift into it. Charges are Bader's, from critic2, and count the hole's own. They're only a rough guide to a shift, since a hole makes its atom's basin swell, and the border between two atoms of one element moves easily. So a species' gain of Bader electrons overstates what the hole draws from the slab, most of all where its atom is bonded to the surface. A bond here is a distance within about 0.4 Å of the sum of two covalent radii.", "scale": "The calculation gives only differences, so each functional is made to match one measured line of each element, which no shift depends on: Hf 4f7/2 at 14.2 eV from the Fermi level in hafnium (as given by the X-Ray Data Booklet), with HSE06 made to match r²SCAN on HfCl4 gas instead; O 1s at 539.9 eV in H2O gas (as given by Ozaki et al., 2016); C 1s at 290.84 eV in CH4 gas (as given by Wang and Chong, 2025). ", "known_errors": "Our lab check was on OH, water and small molecules on oxides, half of them on TiO₂. r²SCAN missed 14 measured shifts between two lines of one element in one sample by 0.30 eV on average, or 11% of their mean size (HSE06 by 0.31 eV and PBEsol by 0.29 eV), and by 1.1 at most, and had the right sign in 14 of the 14 of 0.2 eV or more. It missed 4 distances between lines of unlike elements by 0.34 eV on average, or 0.16% (HSE06 by 0.26 eV and PBEsol by 0.53 eV), and by 0.5 at most. That met our own marks. It had no case like this one, with such a species on this sort of substrate, so these values' errors may be larger. A transition metal's own line in a compound is less sure: r²SCAN missed 6 measured shifts of Ti, Cr, Fe and Co between gases by 0.45 eV on average, or 18% (HSE06 by 0.30 eV). The scale of Hf is set in a metallic crystal, and carries over to other materials less well. On such scales r²SCAN's binding energies of gases were off from measurements by -0.1 to +0.1 eV for Sn, -1.2 to -0.3 eV for Ti, -1.1 to -0.3 eV for Cr, +0.3 to +0.4 eV for Fe and +0.2 to +0.9 eV for Co (at most 0.3%), and no other element was tested. A distance between such a line and another element's has that error too, and shifts between like compounds should be surer. On the molecules by which we chose the PAW files, r²SCAN's shifts differed on average from those of all-electron PySCF, whose whole core relaxes, by 0.04 eV for Hf (2%; 3 molecules; 0.25 eV in the final-state part alone), 0.03 eV for O (2%; 8 molecules; 0.05 eV in the final-state part alone) and 0.05 eV for C (1%; 10 molecules; 0.03 eV in the final-state part alone). In tests on a few insulators and semiconductors, a line moved by 0.03 eV on average and 0.16 at most with the holes twice as far apart, at the same coverage (21 holes, in PBEsol); by 0.03 eV on average and 0.10 at most with a thicker slab (9 holes, in PBEsol); by 0.01 eV on average and 0.08 at most with a finer k-mesh (15 holes, in PBEsol); by 0.03 eV on average and 0.13 at most with a cutoff of 600 eV and exact projectors (9 holes, in r²SCAN). Between our thin slabs of one compound, the distance of the substrate's own lines from each other varies by up to about 0.4 eV (0.7 in SrTiO₃). No shift of a surface species from a free molecule was checked against measurements, and such a one also has the error of the face's vacuum level. The lines are for this coverage, and include the field of the species in the other cells. In three PBEsol tests outside metals, a quarter of the coverage moved a line by 0.14 to 0.37 eV, or 14 to 27% of the species' change to the vacuum level. A line also depends on its structure: bonds 0.02 Å shorter moved one molecule's Hf 4f by 0.22 eV.", "substrate": {"about": "Its own lines are of a hole on one atom near the clean slab's middle, which is only 5 Å under its outermost atoms, moved by their initial-state shifts to the mean of that element's atoms there.", "binding_energy_eV": {"Hf 4f7/2": {"r²SCAN": 21.33, "HSE06": 21.31, "PBEsol": 20.97}, "O 1s": {"r²SCAN": 535.2, "HSE06": 535.2, "PBEsol": 535.35}}, "standard_deviation_of_those_atoms'_levels_in_r²SCAN_eV": {"Hf": 0.05, "O": 0.21}, "electronic_permittivity_in_the_slab's_middle_in_r²SCAN": 4.5, "change_of_the_vacuum_level_from_the_clean_face's_in_r²SCAN_eV": -0.62}, "lines": [{"line": "Hf 4f7/2", "atom": "Hf1", "which_is": "Hf in Hf(MeCp)2Me(OMe), bonded to O and 11 C, and to O of the surface", "atoms_like_it_with_itself": 1, "bond_lengths_ang": {"O": [2.21], "C": "2.27 to 2.63", "surface O": [2.62]}, "height_over_the_clean_face's_outermost_heavy_atom_ang": 2.0, "binding_energy_eV": {"r²SCAN": 21.06, "HSE06": 20.97, "PBEsol": 20.79}, "shifts": [{"from": "the substrate's own line", "eV": {"r²SCAN": -0.26, "HSE06": -0.34, "PBEsol": -0.18}, "initial-state_part_in_r²SCAN_eV": 0.0, "final-state_part_in_r²SCAN_eV": -0.26}, {"from": "free Hf(MeCp)2Me(OMe)'s Hf bonded to O and 11 C", "eV": {"r²SCAN": 0.23, "HSE06": 0.28, "PBEsol": 0.18}, "initial-state_part_in_r²SCAN_eV": 1.24, "final-state_part_in_r²SCAN_eV": -1.01}], "in_r²SCAN": {"bader_charge_without_and_with_the_hole_e": [2.22, 2.1], "species'_gain_of_bader_electrons_with_the_hole": 0.14, "correction_for_the_hole's_images_already_included_eV": 2.95}}, {"line": "O 1s", "atom": "O2", "which_is": "O in Hf(MeCp)2Me(OMe), bonded to C and Hf, and to Hf of the surface", "atoms_like_it_with_itself": 1, "bond_lengths_ang": {"C": [1.42], "Hf": [2.21], "surface Hf": [2.14]}, "height_over_the_clean_face's_outermost_heavy_atom_ang": 0.6, "binding_energy_eV": {"r²SCAN": 536.59, "HSE06": 536.56, "PBEsol": 536.68}, "shifts": [{"from": "the substrate's own line", "eV": {"r²SCAN": 1.38, "HSE06": 1.37, "PBEsol": 1.33}, "initial-state_part_in_r²SCAN_eV": 0.73, "final-state_part_in_r²SCAN_eV": 0.65}, {"from": "free Hf(MeCp)2Me(OMe)'s O bonded to C and Hf", "eV": {"r²SCAN": 0.14, "HSE06": 0.21, "PBEsol": 0.06}, "initial-state_part_in_r²SCAN_eV": 1.2, "final-state_part_in_r²SCAN_eV": -1.06}], "in_r²SCAN": {"bader_charge_without_and_with_the_hole_e": [-1.23, -0.74], "species'_gain_of_bader_electrons_with_the_hole": 0.18, "correction_for_the_hole's_images_already_included_eV": 2.76}}, {"line": "C 1s", "atom": "C3", "which_is": "C in Hf(MeCp)2Me(OMe), bonded to 3 H and O", "atoms_like_it_with_itself": 1, "bond_lengths_ang": {"H": [1.09, 1.09, 1.1], "O": [1.42]}, "height_over_the_clean_face's_outermost_heavy_atom_ang": 1.0, "binding_energy_eV": {"r²SCAN": 291.15, "HSE06": 291.18, "PBEsol": 291.03}, "shifts": [{"from": "free Hf(MeCp)2Me(OMe)'s C bonded to 3 H and O", "eV": {"r²SCAN": -0.58, "HSE06": -0.53, "PBEsol": -0.67}, "initial-state_part_in_r²SCAN_eV": 0.74, "final-state_part_in_r²SCAN_eV": -1.32}], "in_r²SCAN": {"bader_charge_without_and_with_the_hole_e": [0.51, -0.58], "species'_gain_of_bader_electrons_with_the_hole": 0.14, "correction_for_the_hole's_images_already_included_eV": 2.77}}, {"line": "C 1s", "atom": "C4", "which_is": "C in Hf(MeCp)2Me(OMe), bonded to H, 2 C and Hf", "atoms_like_it_with_itself": 8, "bond_lengths_ang": {"H": [1.08], "C": [1.41, 1.42], "Hf": [2.51]}, "height_over_the_clean_face's_outermost_heavy_atom_ang": 4.0, "binding_energy_eV": {"r²SCAN": 289.55, "HSE06": 289.64, "PBEsol": 289.61}, "shifts": [{"from": "free Hf(MeCp)2Me(OMe)'s C bonded to H, 2 C and Hf (the mean of 8 such atoms, at 289.80 eV in r²SCAN, which lie from 289.61 to 289.94)", "eV": {"r²SCAN": -0.25, "HSE06": -0.25, "PBEsol": -0.29}, "initial-state_part_in_r²SCAN_eV": 0.56, "final-state_part_in_r²SCAN_eV": -0.81}], "in_r²SCAN": {"bader_charge_without_and_with_the_hole_e": [-0.17, -1.26], "species'_gain_of_bader_electrons_with_the_hole": 0.11, "range_of_the_like_atoms'_initial-state_shifts_from_this_one_eV": [-0.21, 0.16], "correction_for_the_hole's_images_already_included_eV": 3.06}}, {"line": "C 1s", "atom": "C5", "which_is": "C in Hf(MeCp)2Me(OMe), bonded to 3 H and Hf", "atoms_like_it_with_itself": 1, "bond_lengths_ang": {"H": [1.09, 1.09, 1.09], "Hf": [2.27]}, "height_over_the_clean_face's_outermost_heavy_atom_ang": 1.8, "binding_energy_eV": {"r²SCAN": 287.65, "HSE06": 287.7, "PBEsol": 287.74}, "shifts": [{"from": "free Hf(MeCp)2Me(OMe)'s C bonded to 3 H and Hf", "eV": {"r²SCAN": -0.53, "HSE06": -0.52, "PBEsol": -0.57}, "initial-state_part_in_r²SCAN_eV": 0.5, "final-state_part_in_r²SCAN_eV": -1.03}], "in_r²SCAN": {"bader_charge_without_and_with_the_hole_e": [-0.35, -1.19], "species'_gain_of_bader_electrons_with_the_hole": 0.1, "correction_for_the_hole's_images_already_included_eV": 2.89}}, {"line": "C 1s", "atom": "C6", "which_is": "C in Hf(MeCp)2Me(OMe), bonded to 3 C and Hf", "atoms_like_it_with_itself": 2, "bond_lengths_ang": {"C": [1.41, 1.42, 1.49], "Hf": [2.61]}, "height_over_the_clean_face's_outermost_heavy_atom_ang": 2.6, "binding_energy_eV": {"r²SCAN": 289.7, "HSE06": 289.79, "PBEsol": 289.77}, "shifts": [{"from": "free Hf(MeCp)2Me(OMe)'s C bonded to 3 C and Hf", "eV": {"r²SCAN": -0.3, "HSE06": -0.3, "PBEsol": -0.35}, "initial-state_part_in_r²SCAN_eV": 0.59, "final-state_part_in_r²SCAN_eV": -0.89}], "in_r²SCAN": {"bader_charge_without_and_with_the_hole_e": [-0.16, -1.25], "species'_gain_of_bader_electrons_with_the_hole": 0.11, "range_of_the_like_atoms'_initial-state_shifts_from_this_one_eV": [0.0, 0.09], "correction_for_the_hole's_images_already_included_eV": 2.98}}, {"line": "C 1s", "atom": "C7", "which_is": "C in Hf(MeCp)2Me(OMe), bonded to 3 H and C", "atoms_like_it_with_itself": 2, "bond_lengths_ang": {"H": [1.09, 1.09, 1.09], "C": [1.49]}, "height_over_the_clean_face's_outermost_heavy_atom_ang": 1.6, "binding_energy_eV": {"r²SCAN": 289.8, "HSE06": 289.83, "PBEsol": 289.73}, "shifts": [{"from": "free Hf(MeCp)2Me(OMe)'s C bonded to 3 H and C", "eV": {"r²SCAN": -0.7, "HSE06": -0.67, "PBEsol": -0.76}, "initial-state_part_in_r²SCAN_eV": 0.4, "final-state_part_in_r²SCAN_eV": -1.1}], "in_r²SCAN": {"bader_charge_without_and_with_the_hole_e": [0.02, -1.14], "species'_gain_of_bader_electrons_with_the_hole": 0.09, "range_of_the_like_atoms'_initial-state_shifts_from_this_one_eV": [0.0, 0.13], "correction_for_the_hole's_images_already_included_eV": 2.86}}, {"line": "Hf 4f7/2", "atom": "Hf8", "which_is": "surface Hf bonded to 6 O, and to O of the species", "atoms_like_it_with_itself": 1, "bond_lengths_ang": {"O": [2.06, 2.1, 2.16, 2.22, 2.22, 2.24], "species O": [2.14]}, "height_over_the_clean_face's_outermost_heavy_atom_ang": -1.5, "binding_energy_eV": {"r²SCAN": 21.42, "HSE06": 21.42, "PBEsol": 21.04}, "shifts": [{"from": "the substrate's own line", "eV": {"r²SCAN": 0.09, "HSE06": 0.11, "PBEsol": 0.07}, "initial-state_part_in_r²SCAN_eV": 0.05, "final-state_part_in_r²SCAN_eV": 0.04}], "in_r²SCAN": {"bader_charge_without_and_with_the_hole_e": [2.68, 2.81], "correction_for_the_hole's_images_already_included_eV": 2.56}}, {"line": "O 1s", "atom": "O9", "which_is": "surface O bonded to H and 2 Hf, and to Hf of the species", "atoms_like_it_with_itself": 1, "bond_lengths_ang": {"H": [1.0], "Hf": [2.2, 2.24], "species Hf": [2.62]}, "hydrogen_bonds": ["donated to O, 1.66 Å from the H"], "height_over_the_clean_face's_outermost_heavy_atom_ang": -0.5, "binding_energy_eV": {"r²SCAN": 536.13, "HSE06": 536.11, "PBEsol": 536.15}, "shifts": [{"from": "the substrate's own line", "eV": {"r²SCAN": 0.93, "HSE06": 0.91, "PBEsol": 0.81}, "initial-state_part_in_r²SCAN_eV": 0.36, "final-state_part_in_r²SCAN_eV": 0.57}], "in_r²SCAN": {"bader_charge_without_and_with_the_hole_e": [-1.37, -0.85], "correction_for_the_hole's_images_already_included_eV": 2.63}}], "agreement_of_the_functionals": {"shifts_whose_sign_they_agree_on": 9, "shifts_whose_sign_they_disagree_on": 0, "other_shifts_within_0.1_eV_of_zero_in_one_or_more": 2, "their_mean_span": "0.09 eV, or 19% of the shifts' mean size"}, "clean_face's_top_atoms'_binding_energies_in_r²SCAN_eV": ["O bonded to H and Hf, 0.0 Å deep: 535.96", "Hf bonded to 7 O, 1.9 Å deep: 21.28", "Hf bonded to 7 O, 2.2 Å deep: 21.59", "O bonded to H and 2 Hf, 0.6 Å deep: 536.22", "O bonded to 3 Hf, 1.3 Å deep: 534.75", "O bonded to 3 Hf, 1.2 Å deep: 535.15", "Hf bonded to 6 O, 1.9 Å deep: 21.52", "O bonded to 4 Hf, 2.8 Å deep: 535.51", "O bonded to 3 Hf, 2.0 Å deep: 534.75", "O bonded to 3 Hf, 1.7 Å deep: 535.11", "O bonded to 3 Hf, 3.2 Å deep: 535.19"], "structure": {"about": "In Å, with z along the outward normal. The atoms with lines are numbered, and the rest of the species and the slab's nearest atoms follow.", "cell_ang": [[11.87, 0.0, 0.0], [-4.945, 11.033, 0.0], [0.0, 0.0, 26.0]], "atoms": ["Hf1 0.00 0.00 0.00", "O2 -1.51 0.77 -1.42", "C3 -2.83 1.05 -1.00", "C4 0.99 1.16 1.99", "C5 2.22 -0.42 -0.21", "C6 -0.17 2.55 0.56", "C7 -0.48 3.63 -0.42", "Hf8 -1.25 0.76 -3.55", "O9 0.59 -0.04 -2.55", "C -1.10 1.85 1.38", "C 1.12 2.11 0.93", "C -0.38 1.04 2.28", "H -2.17 1.98 1.38", "H 0.39 3.85 -1.04", "H -0.78 4.54 0.10", "H -1.31 3.34 -1.08", "H 2.04 2.44 0.49", "H 1.80 0.66 2.48", "H -0.82 0.42 3.05", "C -0.26 -2.48 -0.56", "C 0.41 -2.50 0.69", "C 1.69 -3.20 0.99", "C -0.45 -1.88 1.62", "C -1.66 -1.52 0.97", "C -1.53 -1.91 -0.38", "H 0.16 -2.84 -1.49", "H 1.49 -4.26 1.16", "H 2.17 -2.79 1.88", "H 2.39 -3.12 0.16", "H -0.23 -1.76 2.67", "H -2.52 -1.06 1.43", "H -2.21 -1.71 -1.19", "H 2.42 -1.22 -0.93", "H 2.77 0.45 -0.56", "H 2.69 -0.72 0.74", "H -3.56 0.84 -1.78", "H -2.95 2.11 -0.74", "H -3.11 0.44 -0.14", "H 1.15 0.78 -2.35", "H -3.98 -1.46 -1.39", "H 2.70 2.16 -1.67", "O 0.04 2.32 -3.95", "O -0.22 -0.21 -5.10", "O -3.00 0.79 -4.80", "Hf 1.51 -1.08 -4.25", "O -2.19 -1.24 -3.41", "O -2.32 2.68 -3.24", "O 0.29 -2.66 -3.74", "O 1.83 2.26 -2.07", "O 3.33 -1.10 -3.22", "O 1.12 -5.11 -2.04", "O -4.65 -1.43 -2.07", "O -5.32 1.01 -3.77", "H 1.94 -5.18 -1.55", "Hf -4.23 -0.83 -3.99", "O 0.96 4.69 -3.76", "O 2.48 0.91 -4.69", "Hf -1.06 4.16 -3.97", "Hf -4.10 2.61 -4.28", "Hf -1.74 -3.23 -3.97", "H -4.62 4.39 -2.28", "Hf 1.37 -4.51 -3.98"]}, "run_times": ["the ground state of a slab in VASP, in PBEsol and then r²SCAN and then HSE06, with its answer to a field (162 atoms): 2,962 s on 16 vCPUs (Intel Xeon).", "a core hole of a slab in VASP, in PBEsol and then r²SCAN and then HSE06, 9 runs (162 atoms): 2,107 to 4,144 s each on 16 vCPUs (AMD EPYC, Intel Xeon)."]}